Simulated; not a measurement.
{"formula": "Eu2TlIn3", "space_group": "P3m1", "property": "Mössbauer parameters", "of": {"nucleus": "151Eu"}, "method": {"name": "r²SCAN", "program": "dft", "known_error": "In our tests its isomer shifts missed 26 measured ones by 1.3 mm/s on average, of a range of 14."}, "notes": ["The parameters are for atoms at rest. Velocities are for the γ ray of 21.54 keV. The coupling is eQVzz, for the ground level's tabulated quadrupole moment Q of +903 mb (Stone, IAEA, INDC(NDS)-0833, 2021). A site's number counts its element's sites in the structure's order.", "The isomer shift is against EuF₃, from the density at the nucleus by a straight line that is fitted to the measured shifts of 26 sites. It spreads the shifts of Eu(II) about half as widely again as they are measured. For Eu(III) it has held only in oxides and a fluoride. Beside Cl and Br, r²SCAN left that ion partly divalent, and its shift 4 mm/s too low. We haven't compared this nucleus's calculated couplings with measured ones.", "Spin–orbit coupling is left out, which can move the gradients at and beside Eu, Tl and In. In our tests it moved some heavy elements' by next to nothing, and Bi's in Bi₂Se₃ by over half.", "The gradients are those of the magnetic state, whose order, uneven filling of the orbitals or slight distortion can give a site a gradient or an asymmetry that the structure's symmetry forbids.", "In a metal, Eu that is really trivalent or of intermediate valence can come out too nearly divalent, with a shift that is several mm/s too low.", "The remaining notes are on the crystal's structure and ground state.", "r²SCAN puts Eu's filled 4f levels too high, which narrows the gap of a compound of divalent Eu or closes it, and its volume can be 5% too small.", "r²SCAN can choose the wrong magnetic order in a metal."], "caution": "The crystal's structure or ground state is in some doubt; see the notes after the results.", "structure": {"cell": {"a": 5.006, "c": 7.898}, "sites": [["Eu", "1a", 0, 0, 0], ["Eu", "1a", 0, 0, 0.4998], ["Tl", "1b", "1/3", "2/3", 0.1985], ["In", "1b", "1/3", "2/3", 0.789], ["In", "1c", "2/3", "1/3", 0.2975], ["In", "1c", "2/3", "1/3", 0.703]], "relaxed_in": "r²SCAN", "starting_structure": "a calculated one from the Open Quantum Materials Database"}, "values": {"sites": {"Eu1": {"isomer_shift_mm_per_s": -10.7, "quadrupole_coupling_mm_per_s": -1.08, "Vzz_1e21_V_per_m2": -0.86, "asymmetry": 0, "Vzz_axis": "along c"}, "Eu2": {"isomer_shift_mm_per_s": -10.5, "quadrupole_coupling_mm_per_s": -0.84, "Vzz_1e21_V_per_m2": -0.67, "asymmetry": 0, "Vzz_axis": "along c"}}, "mean_isomer_shift_mm_per_s": -10.6}, "ground_state": {"method": "r²SCAN", "program": "dft", "energy_above_hull_meV_per_atom": 4, "magnetic_order": "ferromagnetic", "kind_of_order_is_decided_in_this_method": false}, "notes_on_the_results": {"notes": ["No hyperfine field is given, since in our tests at Eu and Gd its contact part was 3 to 8 times the whole measured field.", "The remaining notes are on the crystal's structure and ground state.", "The magnetic order is undecided, since the lowest states are too close to rank with confidence.", "Spin–orbit coupling takes the ground state's density of states at the Fermi level from 0.16 to 0.25 per eV per atom."]}, "run_times": {"this_property": ["r²SCAN single point with electric field gradients, 2 runs (6 atoms, spin-polarised): 52 s (1,352 k-points) and 2.7 min (2,816 k-points) on 16 vCPUs (Intel Xeon)."]}}